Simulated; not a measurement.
{"formula": "Li2TbSbSe4", "space_group": "P2/m", "property": "band gap", "method": {"name": "HSE06, without phonons or spin–orbit coupling, but for the values that name the coupling", "program": "our DFT code", "known_error": "In our tests on six semiconductors with 4f electrons in the core, HSE06's gap was narrower than the measured one, mostly an edge of absorption, by 0.35 eV on average and by up to 0.6."}, "notes": ["Real 4f levels can lie within the gap, and absorb light below it.", "Coordinates of k are in the reciprocal axes of the conventional cell.", "The remaining notes are on the crystal's structure and ground state.", "Tb is calculated as trivalent, with its 4f electrons held in the core, so their moment and levels are left out. Its PAW file is pslibrary's, regenerated with an added f projector that was set by agreement with VASP.", "The ground state's values with spin–orbit coupling are our DFT code's without it, plus the changes that VASP finds in r²SCAN, since our DFT code can't add it with our PAW files that hold 4f electrons in the core."], "values": {"band_gap_eV": 1.57, "gap_type": "indirect", "valence_top_at": "zone-boundary point k = (0, 0.5, 0)", "conduction_bottom_at": "zone-boundary point k = (0.5, 0, 0)", "least_direct_gap_eV": 2.06, "least_direct_gap_at": "zone-boundary point k = (0, 0, 0.5)", "band_gap_with_spin_orbit_eV": 1.52, "least_direct_gap_with_spin_orbit_eV": 1.99}, "structure": {"cell": {"a": 6.916, "b": 4.058, "c": 7.074, "beta": 109.92}, "sites": [["Li", "1a", 0, 0, 0], ["Li", "1f", 0, 0.5, 0.5], ["Tb", "1e", 0.5, 0.5, 0], ["Sb", "1g", 0.5, 0, 0.5], ["Se", "2m", 0.2476, 0, 0.7478], ["Se", "2n", 0.2448, 0.5, 0.2473]], "relaxed_in": "r²SCAN", "starting_structure": "a calculated one from the Alexandria database"}, "ground_state": {"method": "r²SCAN", "program": "our DFT code", "energy_above_hull_meV_per_atom": 12, "band_gap_eV": 1.36, "band_gap_with_spin_orbit_eV": 1.31, "magnetic_order_without_4f_moments": "none"}, "notes_on_the_results": {"notes": ["The gap with spin–orbit coupling is HSE06's, less the 0.05 eV that the coupling takes from the gap in VASP's r²SCAN on this structure. That is only an estimate. The least direct gap with it is estimated in the same way. The coupling can't be added in our DFT code, since our PAW files with 4f electrons in the core are only scalar-relativistic."]}, "run_times": {"this_property": ["Our DFT code, HSE06 single point with band energies (8 atoms, 80 k-points, bands at 4 k-points): 2.6 min on 16 vCPUs (Intel Xeon)."]}}